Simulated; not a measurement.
{"formula": "TiNb3Mo", "space_group": "Cm", "property": "electric field gradients and quadrupole couplings", "method": {"name": "r²SCAN", "program": "dft", "known_error": "In our tests on 74 crystals, 83 quadrupole couplings of various elements lay typically 10% from the measured ones, and within 25% four times in five, though small ones can be far off."}, "notes": ["The gradients are for atoms at rest. Vzz is the tensor's principal value of largest size. A coupling is the size of eQVzz/h, for the isotope's tabulated quadrupole moment Q (Stone, IAEA, INDC(NDS)-0833, 2021). A site's number counts its element's sites in the structure's order."], "caution": "Some of these results are doubtful; see the notes after them.", "structure": {"cell": {"a": 13.571, "b": 4.523, "c": 2.842, "beta": 98.77}, "sites": [["Ti", "2a", 0, 0, 0], ["Nb", "2a", 0.1929, 0, 0.7438], ["Nb", "2a", 0.4012, 0, 0.5413], ["Nb", "2a", 0.7962, 0, 0.1803], ["Mo", "2a", 0.5965, 0, 0.3801]], "relaxed_in": "r²SCAN", "starting_structure": "a calculated one from the Alexandria database"}, "values": {"sites": {"Ti": {"Vzz_1e21_V_per_m2": -1.04, "asymmetry": 0.32, "isotope": "49Ti", "quadrupole_coupling_size_MHz": 6.22, "highest_NQR_line_MHz": 1.32}, "Nb1": {"Vzz_1e21_V_per_m2": -0.8, "asymmetry": 0.69, "Vzz_axis": "along b", "isotope": "93Nb", "quadrupole_coupling_size_MHz": 6.22, "highest_NQR_line_MHz": 0.996}, "Nb2": {"Vzz_1e21_V_per_m2": -3.57, "asymmetry": 0.35, "Vzz_axis": "along its bonds to Mo and Nb", "isotope": "93Nb", "quadrupole_coupling_size_MHz": 27.6, "highest_NQR_line_MHz": 4.56}, "Nb3": {"Vzz_1e21_V_per_m2": -2.59, "asymmetry": 0.41, "Vzz_axis": "along its bonds to Mo and Ti", "isotope": "93Nb", "quadrupole_coupling_size_MHz": 20.0, "highest_NQR_line_MHz": 3.3}, "Mo": {"Vzz_1e21_V_per_m2": 2.48, "asymmetry": 0.65, "isotope": "95Mo", "quadrupole_coupling_size_MHz": 1.32, "highest_NQR_line_MHz": 0.369}}}, "ground_state": {"method": "r²SCAN", "program": "dft", "energy_above_hull_meV_per_atom": 27, "magnetic_order": "none"}, "notes_on_the_results": {"notes": ["By Löwdin's projections, Nb1's d orbitals hold 4.36 electrons, and dxy + dx²−y² − (dxz + dyz)/2 − dz² is −0.03, with z along the axis of Vzz; Nb2's d orbitals hold 4.43 electrons, and dxy + dx²−y² − (dxz + dyz)/2 − dz² is +0.07, with z along the axis of Vzz; Nb3's d orbitals hold 4.41 electrons, and dxy + dx²−y² − (dxz + dyz)/2 − dz² is +0.09, with z along the axis of Vzz. These counts move charge from anions to cations, so they compare only between sites with like neighbours, and to about 0.03 electron. A positive imbalance makes Vzz more positive, but uneven p orbitals, which aren't counted, often outweigh it.", "At Ti and Mo, a coarser mesh of k-points may change the gradient by up to a quarter, or by 0.04 × 10²¹ V/m² where it is small."]}, "run_times": {"this_property": ["r²SCAN single point with electric field gradients, 2 runs (5 atoms): 27 s (2,376 k-points) and 32 s (4,752 k-points) on 16 vCPUs (AMD EPYC).", "r²SCAN single point (5 atoms, 1,008 k-points): 34 s on 4 vCPUs (AMD EPYC).", "Together these used 18 vCPU-minutes."]}}